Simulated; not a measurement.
{"formula": "Eu3Ga4Ge6", "space_group": "C2/m", "property": "Bader charges", "method": {"name": "r²SCAN, with Bader's analysis of the density", "program": "our DFT code", "known_error": "In our tests on over 100 crystals, our DFT code's and VASP's mean charges of an element differed by 0.01 e in the median, and by about 0.3 e at most, in perchlorates, where our DFT code's match a calculation with all the electrons."}, "notes": ["Sites are numbered by element in the order of the structure's list, and are given only where an element's atoms differ by 0.05 e or more.", "A Bader charge is not an oxidation state: in a salt it's usually smaller, and in an alloy it also counts how the atoms share the space.", "Our own script averages the atoms' charges, and gives any maximum of the density on a bond between two like atoms of a non-metal or metalloid to those atoms.", "Electrons between the atoms, as in an electride, count as an atom's unless the density has a maximum there.", "The remaining notes are on the crystal's structure and ground state.", "r²SCAN puts Eu's filled 4f levels too high, which narrows the gap of a compound of divalent Eu or closes it, and its volume can be 5% too small.", "r²SCAN can choose the wrong magnetic order in a metal."], "caution": "The crystal's structure or ground state is in some doubt; see the notes after the results.", "structure": {"cell": {"a": 24.106, "b": 4.314, "c": 10.915, "beta": 91.51}, "sites": [["Eu", "4i", 0.0228, 0, 0.3343], ["Eu", "4i", 0.144, 0, 0.6014], ["Eu", "4i", 0.3258, 0, 0.9554], ["Ga", "4i", 0.0767, 0, 0.0845], ["Ga", "4i", 0.2586, 0, 0.2429], ["Ga", "4i", 0.3616, 0, 0.6201], ["Ga", "4i", 0.4341, 0, 0.2256], ["Ge", "4i", 0.1055, 0, 0.8651], ["Ge", "4i", 0.1521, 0, 0.2615], ["Ge", "4i", 0.2093, 0, 0.8552], ["Ge", "4i", 0.2734, 0, 0.4734], ["Ge", "4i", 0.4471, 0, 0.4645], ["Ge", "4i", 0.4765, 0, 0.8971]], "relaxed_in": "r²SCAN", "starting_structure": "a measured one from the Crystallography Open Database"}, "values": {"mean_charges_e": {"Eu": 1.3, "Ga": 0.09, "Ge": -0.71}, "charges_of_unlike_sites_e": {"Eu1": 1.29, "Eu2": 1.29, "Eu3": 1.34, "Ga1": 0.04, "Ga2": 0.2, "Ga3": 0.06, "Ga4": 0.04, "Ge1": -0.57, "Ge2": -0.74, "Ge3": -0.91, "Ge4": -0.48, "Ge5": -1.09, "Ge6": -0.48}, "mean_basin_volumes_Å3": {"Eu": 20.2, "Ga": 19.2, "Ge": 24.4}}, "ground_state": {"method": "r²SCAN", "program": "our DFT code", "energy_above_hull_meV_per_atom": 0, "magnetic_order": "ferromagnetic", "kind_of_order_is_decided_in_this_method": false}, "notes_on_the_results": {"notes": ["The remaining notes are on the crystal's structure and ground state.", "The magnetic order is undecided, since the lowest states are too close to rank with confidence."]}, "run_times": {"this_property": ["Our DFT code, r²SCAN single point with Bader charges (26 atoms, 192 k-points, spin-polarised): 3.8 min on 16 vCPUs (AMD EPYC)."]}}